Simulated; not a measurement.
{"formula": "Y4ScAs5", "space_group": "I4/m", "property": "band gap", "method": {"name": "HSE06, without phonons or spin–orbit coupling", "program": "dft", "known_error": "In our tests HSE06 closed several narrow gaps, of up to 0.3 eV, and an optical one of 0.75 eV. A zero can also be false where the real crystal has a lower symmetry."}, "structure": {"cell": {"a": 9.101, "c": 5.772}, "sites": [["Y", "8h", 0.2003, 0.402, 0], ["Sc", "2a", 0, 0, 0], ["As", "2b", 0, 0, 0.5], ["As", "8h", 0.0975, 0.7075, 0]], "relaxed_in": "r²SCAN", "starting_structure": "a calculated one from the Alexandria database"}, "values": {"band_gap_eV": 0.0}, "ground_state": {"method": "r²SCAN", "program": "dft", "energy_above_hull_meV_per_atom": 20, "band_gap_eV": 0.0, "magnetic_order": "none"}, "notes_on_the_results": {"notes": ["The valence and conduction bands overlap, by at least 0.59 eV."]}, "run_times": {"this_property": ["HSE06 single point with band energies (10 atoms, 81 k-points, bands at 3 k-points): 29 s on 16 vCPUs (Intel Xeon)."]}}